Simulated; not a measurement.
{"material": "MgS₀.₃₁₂₅Se₀.₆₈₇₅/AlAs₀.₅₆₂₅Sb₀.₄₃₇₅ on InP(110)", "family": "junctions between semiconductors of different families", "design": {"substrate": "InP", "face": "110", "first": "MgS0.3125Se0.6875", "second": "AlAs0.5625Sb0.4375"}, "junction": "MgS₀.₃₁₂₅Se₀.₆₈₇₅/AlAs₀.₅₆₂₅Sb₀.₄₃₇₅ on InP(110)", "substrate": "InP", "face": "110", "method": "VASP. Each layer is strained to the substrate's lattice and relaxed in r²SCAN+rVV10. Its band edges are HSE06's, plus the shift that spin–orbit coupling gives the valence edge in r²SCAN. A superlattice of the two, relaxed in r²SCAN, lines them up. An alloy's conduction edge is the centre of its lowest unfolded valley. Its valence edge comes from the centre of its cell's three top levels, split again by the standard three-band formula, with its parents' calculated splitting under this strain and the cell's own strength of spin–orbit coupling.", "check_against_measurements": {"summary": "Against 14 measured junctions between families, the barrier for holes missed by 0.38 eV on average and by up to 0.75. Ten have germanium or its tin alloy as one side, six of them from one laboratory, and all ten steps came out too large in size. Only two join a III–V to a II–VI, and both came out about 0.2 eV too small. The other two, with silicon and copper chloride, came out 0.6 eV too small, and silicon-rich layers were left out of these rules after that was seen. Ten were measured on (001), where the offset depends on the interface's make-up, and all were calculated on (110). Barriers for electrons missed by 0.34 on average, their changes were no better than predicting none, and the gaps weren't scored.", "properties": {"barrier for holes": {"bar": "missed, with values 0.38 eV off on average against a bar of 0.34, though its error in a change is 0.17 where predicting no change has 0.49", "least_change_taken_as_resolved": "0.65 eV"}}, "failed": {"barrier for electrons": "an error in a change of 0.34 eV, against a bar of 0.17 and 0.33 for predicting no change"}}, "limits": "The atoms are at rest and the interfaces abrupt. Each layer is taken as coherent and uniform, whether or not it could be grown so. This method's gaps are mostly too small, by up to about 0.3 eV in cubic III–V compounds, 0.5 in cubic II–VI ones and 0.9 in ZnO, so it can close a narrow gap that is really open. Real interfaces between families mix and dope each other, which is left out. Against the centre of the top levels in cells of 256 atoms, in r²SCAN without spin–orbit coupling, an alloy's valence edge was mostly within 0.04 eV, but up to 0.12 too low in alloys of very unlike anions, whose highest, partly localised level lay up to 0.18 above it. The small cell also mixes the valleys, so the conduction edge can lie 0.3 eV above the cell's lowest level, and is then uncertain by about 0.1.", "definition": "A barrier is the step in energy that a carrier meets in passing from the first layer into the second, as the mean of the superlattice's two interfaces. For electrons it is the second layer's conduction edge less the first's, and for holes the first layer's valence edge less the second's.", "barriers_eV": {"HSE06": {"electrons": 0.102, "holes": -2.087}, "HSE06 with spin–orbit coupling": {"electrons": 0.102, "holes": -2.149}}, "alignment_as_calculated": "of type II, with electrons in the first layer and holes in the second, whose edges lie 1.46 eV apart, though its smaller barrier is near enough to zero for the method's error to change the type", "first_layer": {"material": "MgS0.3125Se0.6875", "cell": "one special quasirandom structure of 32 atoms", "unstrained_a_by_Vegards_law_A": 5.844, "mean_strain_in_plane_percent": 0.7, "strain_along_growth_axis_percent": -0.63, "mean_tensile_stress_in_plane_GPa": 0.7, "mean_bond_lengths_A": {"Mg–S": 2.474, "Mg–Se": 2.567}, "band_gap_eV": {"HSE06": 3.701, "HSE06 with spin–orbit coupling": 3.611}, "HSE06_valleys_above_conduction_edge_eV": {"Γ": [0.0], "X": [0.61, 0.61, 0.62], "Δ": [0.79, 0.79, 0.8], "L": [1.64, 1.64, 1.7, 1.7]}, "splitting_of_top_two_valence_bands_from_its_parents_under_this_strain_eV": 0.05, "small_cells_own_highest_level_above_the_valence_edge_eV": 0.015, "structure_before_relaxing": {"cell_A": [[8.323, 0.0, 0.0], [0.0, 11.77, 0.0], [0.0, 0.0, 8.23]], "symbols": ["Mg", "S", "Mg", "S", "Mg", "Se", "Mg", "Se", "Mg", "Se", "Mg", "Se", "Mg", "Se", "Mg", "Se", "Mg", "Se", "Mg", "S", "Mg", "Se", "Mg", "S", "Mg", "S", "Mg", "Se", "Mg", "Se", "Mg", "Se"], "positions_A": [[0.0, 0.0, 1.029], [0.0, 1.471, 3.086], [2.081, 2.942, 3.086], [2.081, 4.414, 1.029], [0.0, 0.0, 5.144], [0.0, 1.471, 7.201], [2.081, 2.942, 7.201], [2.081, 4.414, 5.144], [0.0, 5.885, 1.029], [0.0, 7.356, 3.086], [2.081, 8.828, 3.086], [2.081, 10.299, 1.029], [0.0, 5.885, 5.144], [0.0, 7.356, 7.201], [2.081, 8.828, 7.201], [2.081, 10.299, 5.144], [4.161, 0.0, 1.029], [4.161, 1.471, 3.086], [6.242, 2.942, 3.086], [6.242, 4.414, 1.029], [4.161, 0.0, 5.144], [4.161, 1.471, 7.201], [6.242, 2.942, 7.201], [6.242, 4.414, 5.144], [4.161, 5.885, 1.029], [4.161, 7.356, 3.086], [6.242, 8.828, 3.086], [6.242, 10.299, 1.029], [4.161, 5.885, 5.144], [4.161, 7.356, 7.201], [6.242, 8.828, 7.201], [6.242, 10.299, 5.144]]}, "structure_after_relaxing": {"cell_A": [[8.323, 0.0, 0.0], [0.0, 11.77, 0.0], [0.0, 0.0, 8.212]], "symbols": ["Mg", "S", "Mg", "S", "Mg", "Se", "Mg", "Se", "Mg", "Se", "Mg", "Se", "Mg", "Se", "Mg", "Se", "Mg", "Se", "Mg", "S", "Mg", "Se", "Mg", "S", "Mg", "S", "Mg", "Se", "Mg", "Se", "Mg", "Se"], "positions_A": [[-0.004, 0.042, 1.101], [-0.014, 1.539, 3.071], [2.02, 2.941, 3.021], [2.087, 4.417, 1.047], [-0.001, 0.081, 5.072], [-0.023, 1.537, 7.205], [2.081, 3.0, 7.245], [2.088, 4.417, 5.113], [0.001, 5.749, 1.026], [-0.007, 7.298, 3.063], [2.143, 8.715, 3.08], [2.08, 10.304, 1.056], [-0.058, 5.807, 5.132], [-0.008, 7.306, 7.2], [2.077, 8.815, 7.184], [2.072, 10.31, 5.103], [4.165, 0.025, 1.027], [4.174, 1.549, 3.073], [6.301, 2.997, 3.078], [6.237, 4.425, 1.054], [4.162, 0.028, 5.131], [4.184, 1.548, 7.191], [6.24, 3.092, 7.188], [6.237, 4.421, 5.107], [4.161, 5.802, 1.085], [4.17, 7.289, 3.066], [6.182, 8.727, 3.067], [6.243, 10.306, 1.052], [4.221, 5.857, 5.075], [4.168, 7.306, 7.199], [6.245, 8.823, 7.187], [6.25, 10.308, 5.099]]}}, "second_layer": {"material": "AlAs0.5625Sb0.4375", "cell": "one special quasirandom structure of 32 atoms", "unstrained_a_by_Vegards_law_A": 5.884, "mean_strain_in_plane_percent": 0.02, "strain_along_growth_axis_percent": 0.01, "mean_tensile_stress_in_plane_GPa": 0.1, "mean_bond_lengths_A": {"Al–As": 2.483, "Al–Sb": 2.639}, "band_gap_eV": {"HSE06": 1.716, "HSE06 with spin–orbit coupling": 1.565}, "HSE06_valleys_above_conduction_edge_eV": {"X": [0.05, 0.05, 0.0], "Δ": [0.15, 0.15, 0.09], "Γ": [0.5], "L": [0.5, 0.51, 0.51, 0.52]}, "splitting_of_top_two_valence_bands_from_its_parents_under_this_strain_eV": 0.001, "small_cells_own_highest_level_above_the_valence_edge_eV": 0.078, "structure_before_relaxing": {"cell_A": [[8.323, 0.0, 0.0], [0.0, 11.77, 0.0], [0.0, 0.0, 8.32]], "symbols": ["Al", "As", "Al", "As", "Al", "Sb", "Al", "As", "Al", "As", "Al", "As", "Al", "Sb", "Al", "Sb", "Al", "As", "Al", "As", "Al", "As", "Al", "Sb", "Al", "As", "Al", "Sb", "Al", "Sb", "Al", "Sb"], "positions_A": [[0.0, 0.0, 1.04], [0.0, 1.471, 3.12], [2.081, 2.942, 3.12], [2.081, 4.414, 1.04], [0.0, 0.0, 5.2], [0.0, 1.471, 7.28], [2.081, 2.942, 7.28], [2.081, 4.414, 5.2], [0.0, 5.885, 1.04], [0.0, 7.356, 3.12], [2.081, 8.828, 3.12], [2.081, 10.299, 1.04], [0.0, 5.885, 5.2], [0.0, 7.356, 7.28], [2.081, 8.828, 7.28], [2.081, 10.299, 5.2], [4.161, 0.0, 1.04], [4.161, 1.471, 3.12], [6.242, 2.942, 3.12], [6.242, 4.414, 1.04], [4.161, 0.0, 5.2], [4.161, 1.471, 7.28], [6.242, 2.942, 7.28], [6.242, 4.414, 5.2], [4.161, 5.885, 1.04], [4.161, 7.356, 3.12], [6.242, 8.828, 3.12], [6.242, 10.299, 1.04], [4.161, 5.885, 5.2], [4.161, 7.356, 7.28], [6.242, 8.828, 7.28], [6.242, 10.299, 5.2]]}, "structure_after_relaxing": {"cell_A": [[8.323, 0.0, 0.0], [0.0, 11.77, 0.0], [0.0, 0.0, 8.322]], "symbols": ["Al", "As", "Al", "As", "Al", "Sb", "Al", "As", "Al", "As", "Al", "As", "Al", "Sb", "Al", "Sb", "Al", "As", "Al", "As", "Al", "As", "Al", "Sb", "Al", "As", "Al", "Sb", "Al", "Sb", "Al", "Sb"], "positions_A": [[0.116, 0.001, 1.158], [0.036, 1.544, 3.073], [2.091, 2.948, 3.108], [2.096, 4.383, 1.086], [0.002, 0.119, 5.071], [0.024, 1.521, 7.314], [2.167, 3.067, 7.287], [2.1, 4.373, 5.148], [0.007, 5.749, 1.137], [0.039, 7.293, 3.079], [2.097, 8.739, 3.016], [2.107, 10.331, 1.116], [0.124, 5.853, 5.093], [0.044, 7.294, 7.31], [2.081, 8.949, 7.411], [2.1, 10.322, 5.155], [4.053, 0.09, 1.067], [4.129, 1.532, 3.088], [6.237, 2.848, 3.016], [6.225, 4.39, 1.102], [4.152, 0.202, 5.187], [4.118, 1.531, 7.324], [6.136, 2.968, 7.408], [6.23, 4.388, 5.165], [4.154, 5.77, 1.154], [4.124, 7.298, 3.078], [6.229, 8.623, 3.109], [6.226, 10.327, 1.097], [4.044, 5.875, 5.078], [4.122, 7.296, 7.311], [6.245, 8.828, 7.277], [6.218, 10.328, 5.132]]}}, "superlattice_before_relaxing": {"cell_A": [[8.323, 0.0, 0.0], [0.0, 11.77, 0.0], [0.0, 0.0, 33.069]], "symbols": ["Mg", "S", "Mg", "S", "Mg", "Se", "Mg", "Se", "Mg", "Se", "Mg", "Se", "Mg", "Se", "Mg", "Se", "Mg", "Se", "Mg", "S", "Mg", "Se", "Mg", "S", "Mg", "S", "Mg", "Se", "Mg", "Se", "Mg", "Se", "Mg", "S", "Mg", "S", "Mg", "Se", "Mg", "Se", "Mg", "Se", "Mg", "Se", "Mg", "Se", "Mg", "Se", "Mg", "Se", "Mg", "S", "Mg", "Se", "Mg", "S", "Mg", "S", "Mg", "Se", "Mg", "Se", "Mg", "Se", "Al", "As", "Al", "As", "Al", "Sb", "Al", "As", "Al", "As", "Al", "As", "Al", "Sb", "Al", "Sb", "Al", "As", "Al", "As", "Al", "As", "Al", "Sb", "Al", "As", "Al", "Sb", "Al", "Sb", "Al", "Sb", "Al", "As", "Al", "As", "Al", "Sb", "Al", "As", "Al", "As", "Al", "As", "Al", "Sb", "Al", "Sb", "Al", "As", "Al", "As", "Al", "As", "Al", "Sb", "Al", "As", "Al", "Sb", "Al", "Sb", "Al", "Sb"], "positions_A": [[8.319, 0.042, 1.101], [8.308, 1.539, 3.071], [2.02, 2.941, 3.021], [2.087, 4.417, 1.047], [8.322, 0.081, 5.072], [8.299, 1.537, 7.205], [2.081, 3.0, 7.245], [2.088, 4.417, 5.113], [0.001, 5.749, 1.026], [8.316, 7.298, 3.063], [2.143, 8.715, 3.08], [2.08, 10.304, 1.056], [8.264, 5.807, 5.132], [8.315, 7.306, 7.2], [2.077, 8.815, 7.184], [2.072, 10.31, 5.103], [4.165, 0.025, 1.027], [4.174, 1.549, 3.073], [6.301, 2.997, 3.078], [6.237, 4.425, 1.054], [4.162, 0.028, 5.131], [4.184, 1.548, 7.191], [6.24, 3.092, 7.188], [6.237, 4.421, 5.107], [4.161, 5.802, 1.085], [4.17, 7.289, 3.066], [6.182, 8.727, 3.067], [6.243, 10.306, 1.052], [4.221, 5.857, 5.075], [4.168, 7.306, 7.199], [6.245, 8.823, 7.187], [6.25, 10.308, 5.099], [8.319, 0.042, 9.313], [8.308, 1.539, 11.283], [2.02, 2.941, 11.233], [2.087, 4.417, 9.259], [8.322, 0.081, 13.285], [8.299, 1.537, 15.417], [2.081, 3.0, 15.457], [2.088, 4.417, 13.325], [0.001, 5.749, 9.238], [8.316, 7.298, 11.275], [2.143, 8.715, 11.292], [2.08, 10.304, 9.268], [8.264, 5.807, 13.344], [8.315, 7.306, 15.412], [2.077, 8.815, 15.397], [2.072, 10.31, 13.315], [4.165, 0.025, 9.24], [4.174, 1.549, 11.285], [6.301, 2.997, 11.291], [6.237, 4.425, 9.266], [4.162, 0.028, 13.343], [4.184, 1.548, 15.403], [6.24, 3.092, 15.4], [6.237, 4.421, 13.319], [4.161, 5.802, 9.297], [4.17, 7.289, 11.279], [6.182, 8.727, 11.279], [6.243, 10.306, 9.264], [4.221, 5.857, 13.287], [4.168, 7.306, 15.411], [6.245, 8.823, 15.399], [6.25, 10.308, 13.311], [0.116, 0.001, 17.582], [0.036, 1.544, 19.498], [2.091, 2.948, 19.532], [2.096, 4.383, 17.51], [0.002, 0.119, 21.496], [0.024, 1.521, 23.738], [2.167, 3.067, 23.711], [2.1, 4.373, 21.572], [0.007, 5.749, 17.562], [0.039, 7.293, 19.504], [2.097, 8.739, 19.441], [2.107, 10.331, 17.54], [0.124, 5.853, 21.518], [0.044, 7.294, 23.735], [2.081, 8.949, 23.836], [2.1, 10.322, 21.579], [4.053, 0.09, 17.492], [4.129, 1.532, 19.512], [6.237, 2.848, 19.441], [6.225, 4.39, 17.526], [4.152, 0.202, 21.611], [4.118, 1.531, 23.748], [6.136, 2.968, 23.832], [6.23, 4.388, 21.589], [4.154, 5.77, 17.578], [4.124, 7.298, 19.503], [6.229, 8.623, 19.534], [6.226, 10.327, 17.521], [4.044, 5.875, 21.502], [4.122, 7.296, 23.735], [6.245, 8.828, 23.701], [6.218, 10.328, 21.557], [0.116, 0.001, 25.904], [0.036, 1.544, 27.82], [2.091, 2.948, 27.854], [2.096, 4.383, 25.832], [0.002, 0.119, 29.818], [0.024, 1.521, 32.06], [2.167, 3.067, 32.033], [2.1, 4.373, 29.894], [0.007, 5.749, 25.884], [0.039, 7.293, 27.826], [2.097, 8.739, 27.763], [2.107, 10.331, 25.862], [0.124, 5.853, 29.84], [0.044, 7.294, 32.057], [2.081, 8.949, 32.158], [2.1, 10.322, 29.901], [4.053, 0.09, 25.814], [4.129, 1.532, 27.834], [6.237, 2.848, 27.763], [6.225, 4.39, 25.848], [4.152, 0.202, 29.933], [4.118, 1.531, 32.07], [6.136, 2.968, 32.154], [6.23, 4.388, 29.911], [4.154, 5.77, 25.9], [4.124, 7.298, 27.825], [6.229, 8.623, 27.856], [6.226, 10.327, 25.843], [4.044, 5.875, 29.824], [4.122, 7.296, 32.057], [6.245, 8.828, 32.023], [6.218, 10.328, 29.879]]}, "superlattice_after_relaxing": {"cell_A": [[8.323, 0.0, 0.0], [0.0, 11.77, 0.0], [0.0, 0.0, 33.069]], "symbols": ["Mg", "S", "Mg", "S", "Mg", "Se", "Mg", "Se", "Mg", "Se", "Mg", "Se", "Mg", "Se", "Mg", "Se", "Mg", "Se", "Mg", "S", "Mg", "Se", "Mg", "S", "Mg", "S", "Mg", "Se", "Mg", "Se", "Mg", "Se", "Mg", "S", "Mg", "S", "Mg", "Se", "Mg", "Se", "Mg", "Se", "Mg", "Se", "Mg", "Se", "Mg", "Se", "Mg", "Se", "Mg", "S", "Mg", "Se", "Mg", "S", "Mg", "S", "Mg", "Se", "Mg", "Se", "Mg", "Se", "Al", "As", "Al", "As", "Al", "Sb", "Al", "As", "Al", "As", "Al", "As", "Al", "Sb", "Al", "Sb", "Al", "As", "Al", "As", "Al", "As", "Al", "Sb", "Al", "As", "Al", "Sb", "Al", "Sb", "Al", "Sb", "Al", "As", "Al", "As", "Al", "Sb", "Al", "As", "Al", "As", "Al", "As", "Al", "Sb", "Al", "Sb", "Al", "As", "Al", "As", "Al", "As", "Al", "Sb", "Al", "As", "Al", "Sb", "Al", "Sb", "Al", "Sb"], "positions_A": [[8.319, -0.065, 1.181], [8.309, 1.383, 3.169], [2.025, 2.751, 2.988], [2.112, 4.246, 0.985], [8.326, -0.105, 5.13], [8.312, 1.37, 7.241], [2.086, 2.848, 7.241], [2.083, 4.244, 5.085], [-0.004, 5.578, 1.027], [8.308, 7.123, 3.088], [2.148, 8.531, 3.092], [2.109, 10.225, 1.123], [8.261, 5.647, 5.161], [8.316, 7.129, 7.235], [2.078, 8.629, 7.205], [2.071, 10.123, 5.119], [4.156, 0.027, 0.898], [4.173, 1.371, 3.081], [6.294, 2.803, 3.126], [6.208, 4.232, 1.082], [4.157, -0.152, 5.139], [4.172, 1.366, 7.211], [6.236, 2.893, 7.213], [6.239, 4.244, 5.138], [4.161, 5.666, 1.16], [4.173, 7.122, 3.151], [6.17, 8.558, 3.068], [6.208, 10.218, 1.086], [4.223, 5.674, 5.127], [4.169, 7.125, 7.243], [6.245, 8.638, 7.183], [6.249, 10.133, 5.101], [8.317, -0.114, 9.342], [8.31, 1.37, 11.312], [2.02, 2.767, 11.231], [2.083, 4.25, 9.265], [8.329, -0.107, 13.295], [8.333, 1.398, 15.422], [2.079, 2.944, 15.513], [2.086, 4.252, 13.311], [-0.0, 5.592, 9.284], [8.313, 7.138, 11.328], [2.148, 8.553, 11.308], [2.076, 10.133, 9.282], [8.269, 5.642, 13.4], [8.349, 7.184, 15.474], [2.085, 8.782, 15.494], [2.079, 10.142, 13.321], [4.165, -0.148, 9.277], [4.175, 1.372, 11.337], [6.304, 2.824, 11.294], [6.239, 4.251, 9.278], [4.157, -0.139, 13.416], [4.149, 1.407, 15.505], [6.241, 2.958, 15.422], [6.242, 4.251, 13.311], [4.162, 5.624, 9.34], [4.171, 7.122, 11.307], [6.174, 8.567, 11.248], [6.246, 10.141, 9.241], [4.22, 5.672, 13.3], [4.141, 7.173, 15.42], [6.244, 8.677, 15.339], [6.244, 10.152, 13.251], [0.095, 0.113, 17.543], [0.035, 1.714, 19.416], [2.088, 3.137, 19.536], [2.08, 4.559, 17.539], [0.0, 0.291, 21.433], [0.022, 1.687, 23.692], [2.166, 3.235, 23.713], [2.103, 4.539, 21.58], [0.001, 5.9, 17.583], [0.038, 7.476, 19.483], [2.086, 8.932, 19.424], [2.08, 10.443, 17.481], [0.124, 6.014, 21.484], [0.044, 7.465, 23.698], [2.081, 9.12, 23.822], [2.102, 10.5, 21.57], [4.067, 0.103, 17.614], [4.131, 1.705, 19.497], [6.238, 3.04, 19.396], [6.245, 4.555, 17.464], [4.156, 0.383, 21.599], [4.121, 1.708, 23.729], [6.139, 3.142, 23.817], [6.228, 4.553, 21.566], [4.161, 5.893, 17.543], [4.121, 7.477, 19.43], [6.234, 8.802, 19.525], [6.244, 10.406, 17.451], [4.044, 6.047, 21.444], [4.123, 7.466, 23.69], [6.247, 9.002, 23.704], [6.216, 10.5, 21.554], [0.116, 0.174, 25.87], [0.037, 1.71, 27.792], [2.089, 3.126, 27.849], [2.094, 4.559, 25.826], [-0.001, 0.293, 29.796], [0.018, 1.624, 32.07], [2.161, 3.145, 31.96], [2.093, 4.558, 29.893], [0.006, 5.927, 25.85], [0.04, 7.474, 27.785], [2.099, 8.917, 27.755], [2.108, 10.504, 25.847], [0.117, 6.047, 29.795], [0.02, 7.403, 32.045], [2.08, 8.986, 32.078], [2.103, 10.498, 29.904], [4.057, 0.26, 25.779], [4.128, 1.708, 27.783], [6.239, 3.021, 27.757], [6.227, 4.562, 25.836], [4.16, 0.383, 29.866], [4.135, 1.691, 31.966], [6.15, 3.07, 32.1], [6.238, 4.57, 29.908], [4.155, 5.945, 25.866], [4.123, 7.467, 27.799], [6.227, 8.795, 27.882], [6.226, 10.495, 25.857], [4.052, 6.056, 29.808], [4.141, 7.396, 32.08], [6.242, 8.947, 32.061], [6.218, 10.493, 29.931]]}, "run_times": ["r²SCAN+rVV10 relaxation of a strained layer in VASP, 2 runs (32 atoms): 1,021 to 3,432 s each on 16 vCPUs (AMD EPYC).", "r²SCAN and HSE06 levels of a strained layer in VASP, 2 runs (32 atoms): 639 to 1,508 s each on 16 vCPUs (AMD EPYC, Intel Xeon).", "r²SCAN levels of a strained layer, without and with spin–orbit coupling, in VASP, 2 runs (32 atoms): 415 to 520 s each on 16 vCPUs (AMD EPYC).", "r²SCAN relaxation of the superlattice in VASP (128 atoms): 3,405 s on 60 vCPUs (Intel Xeon)."]}